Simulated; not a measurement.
{"formula": "Sr6ScCr(BO3)6", "space_group": "R-3", "property": "barrier to an ion's migration", "of": {"ion": "Sr", "charge": 2, "mechanism": "vacancy", "path": "the easiest"}, "method": {"name": "HSE06 in a supercell, on paths from nudged elastic bands in the learned potential PET-OMat", "program": "The DFT code, with UPET 0.3.1 and ASE 3.30 for the paths", "known_error": "In our tests on 21 barriers of charged defects in insulators, nearly all of them vacancies, HSE06 missed the measured one by 0.16 eV on average and was too low in 17, where r²SCAN missed by 0.13 eV; none of those tests was on a magnet."}, "notes": ["The barrier is the least energy, above the lowest form of one isolated vacancy, at which the hops that were found join into an endless path. The energy to make the vacancy, its binding to other defects, and zero-point motion are left out.", "The potential's own figures and the size corrections come from structures that the learned potential PET-OMat relaxed and DFT didn't. The potential was trained on PBE, and has no notion of charge.", "Each energy has its own size correction, for the strain between the defect and its periodic copies, which the potential finds in a cell of 256 atoms. By a sum over point charges, the charge's interaction with its copies makes the barrier too high by about 0.9 eV divided by the static permittivity, which wasn't calculated.", "HSE06 samples the supercell's whole zone with one special k-point.", "The search follows a limited number of forms and hops, and can miss a lower path.", "Fixed settings of the search for hops, unless a run says otherwise: BFGS relaxes the defect's forms to 0.015 eV/Å or for 150 steps, whichever comes first. Each hop is first relaxed halfway along, in up to 5 of the roomiest ways past the atoms in between. Only hops that may bear on a barrier, and a few more, get a band, by one of those ways. Another way gets one only if its middle lies below that band's top, so a lower way can be missed. A band starts with 5 to 9 images between its ends, and has springs of 1 eV/Å² and the improved tangent. FIRE moves it to 0.3 eV/Å or for 25 steps, and then, with its top image climbing and looser limits for the others, to 0.04 eV/Å or for 80 steps. A band that passes a resting place is split there. A top image that hasn't settled is then moved on its own, by BFGS. A hop is given up if its ends relax to other places, if over 0.12 eV/Å is left on its top image, or if an atom jumps over 2.2 Å between images. In a larger cell BFGS relaxes each form and saddle to 0.01 eV/Å or for 110 steps, with a saddle kept from moving along its unstable mode, or along its band if none is found. It counts as lost there if its fastest atom's distance to one of its 4 nearest neighbours changes by over 0.3 Å. Any band still running 120 minutes into the search is stopped, and so is any relaxation at 180 minutes.", "Fixed settings of the denser bands in PET-OMat: up to 12 hops that still have no saddle, and may decide the easiest path or the barrier that was asked for, get such bands from two starts, and keep the lower. Those have 7 to 35 images between their ends, whatever number the run has set, and springs of 5 eV/Å². FIRE moves them whole for up to 250 steps, and only then do their top images climb, by BFGS. They are given up 220 minutes into the search, and in this potential the search's other two limits on time are 180 minutes longer than usual.", "Fixed settings of DFT's correction of a hop: it takes up to 10 quasi-Newton steps, which start from the potential's force constants and move no atom over 0.2 Å. They end once the next is predicted to change the energy by under 0.02 eV, or 0.06 after the last that is allowed, and that change is added. A saddle whose first forces reach 0.15 eV/Å (rms) is also tested by a step off it, if any step is left. HSE06 takes its own such steps after the semilocal functional's, from that one's geometry and force constants wherever it has settled the cell.", "The remaining notes are on the crystal's structure and ground state.", "In our tests on oxides, the gap in r²SCAN with a U missed measured ones by 0.5 eV on average, and was about as often too wide as too narrow.", "r²SCAN+U can choose the wrong magnetic order, or give one to a crystal that really has none."], "caution": "Some of these results are doubtful; see the notes after them.", "structure": {"cell": {"a": 12.069, "c": 9.062}, "sites": [["Sr", "18f", 0.0409, 0.4722, 0.3053], ["Sc", "3a", 0, 0, 0], ["Cr", "3b", 0, 0, 0.5], ["B", "18f", 0.0559, 0.1887, 0.2361], ["O", "18f", 0.0093, 0.2644, 0.1874], ["O", "18f", 0.0294, 0.8767, 0.1425], ["O", "18f", 0.0463, 0.1575, 0.3846]], "relaxed_in": "r²SCAN+U (U = 1 eV on Cr)", "starting_structure": "a calculated one from the Materials Cloud three-dimensional crystals database, as copied in the data set Massive Atomic Diversity"}, "values": {"barrier_eV": 1.69, "path_crosses_the_crystal": "in all three directions", "hops_calculated_in_DFT": [{"between": "two Sr sites", "length_Å": 3.99, "saddle_above_the_lowest_form_eV": 1.69}], "neighbours_of_the_moving_ion": {"at_the_limiting_saddle": "5 O at 2.28 to 2.62 Å and 2 B at 2.76 to 2.82 Å", "nearest_other_atom_there": "B at 3.42 Å", "nearest_O_there_had_they_not_moved": "1.74 to 2.80 Å", "nearest_O_when_it_is_on_its_lattice_site": "9 at 2.54 to 2.78 Å"}, "size_correction_in_the_barrier_eV": 0.1, "by_the_learned_potential_alone": {"barrier_eV": 1.67, "energies_along_the_limiting_hop_without_size_correction_eV": [0.0, 0.17, 0.55, 1.02, 1.41, 1.58, 1.14, 0.33, 0.01], "limiting_hop_bows_by_Å": 0.2}}, "ground_state": {"method": "r²SCAN+U", "program": "dft", "energy_above_hull_meV_per_atom": 0, "magnetic_order": "ferromagnetic", "kind_of_order_is_decided_in_this_method": false}, "notes_on_the_results": {"notes": ["The supercell has 64 atoms and repeats every 9.2 Å, with the crystal's lattice held. The vacancy is made by removing Sr²⁺, against a uniform background charge, so no polaron goes with it. The lattice is r²SCAN+U's, and HSE06's own could give another barrier. The potential has no notion of charge, so its own energies may be those of another charge.", "The path also needs 1 other kind of hop, with a lower saddle, which this calculation left to the potential.", "For comparison, r²SCAN+U by the DFT code puts the limiting saddle 1.84 eV above the same form of the vacancy, with the same correction for the cell's size, where HSE06 has 1.69.", "The supercell's net moment is 6.0 μB with the vacancy at rest, and 6.0 at the saddle. Each was started from one pattern of spins, and other states of the spins or orbitals, which weren't searched, could shift the barrier.", "On the vacancy as r²SCAN+U had relaxed it, HSE06 found forces of 0.14 eV/Å (rms), and took 1 step, which moved atoms by up to 0.08 Å. On the saddle as r²SCAN+U had relaxed it, HSE06 found forces of 0.15 eV/Å (rms), and took 1 step, which moved atoms by up to 0.06 Å.", "Of 8 candidate hops, the potential has a finished band for 2. The search dropped 4 of the 8 beforehand, for lying over about 5 eV halfway or for sliding to another resting place. With no correction for the cell's size, it has the limiting hop's top at 1.58 eV. The lowest hop that this calculation left to the potential is one of 3.81 Å, with its top at 1.03 eV. Those with no finished band include one of 4.00 Å, whose roughly relaxed middle lies at 2.40 eV.", "To the potential this lattice is squeezed, with a mean pressure of 3.4 GPa, which can shift its own values. PET-OMat learned the oxides and fluorides of Cr with a Hubbard U. PET-OMat takes no spins as input, and learned mostly from parallel ones.", "In the supercell the potential has 1.58 eV for the saddle that limits its own easiest path, and on the same structures, with no atom moved, a second potential, MACE-MPA-0, has 1.56 eV.", "The remaining notes are on the crystal's structure and ground state.", "The magnetic order is undecided, since the lowest states are too close to rank with confidence. The spins lie 7.6 Å or more apart and hardly couple, so they would be paramagnetic at all but the lowest temperatures."]}, "run_times": {"this_property": ["PBEsol+U single point (32 atoms, 2×2×2 k-mesh, spin-polarised): 12 s on 4 vCPUs (AMD EPYC).", "HSE06 single point, 6 runs (spin-polarised): from 19 s (32 atoms, 2×2×2 k-mesh) to 70 s (63 atoms, 1 k-point, charged cell) on 16 vCPUs (AMD EPYC), summing to 4.7 min.", "r²SCAN+U single point, 10 runs (spin-polarised): from 16 s (32 atoms, 2×2×2 k-mesh) to 33 s (63 atoms, 1 k-point, charged cell) on 4 vCPUs (AMD EPYC), summing to 4.6 min.", "The learned potential PET-OMat, relaxations and nudged elastic bands for a vacancy's hops, then single points of the smaller cell in MACE-MPA-0 (63 atoms, at least 2 paths, minima and saddles relaxed again with 255 atoms): 1.8 min on 16 vCPUs (Intel Xeon).", "The learned potential PET-OMat, finite-difference Hessian to precondition DFT's steps, 2 runs (63 atoms): 44 to 48 s each on 4 vCPUs (AMD EPYC).", "Together these used 2.2 vCPU-hours."]}}